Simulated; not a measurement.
{"formula": "Sc6HfAl", "space_group": "P4/mmm", "property": "altermagnetism and spin splitting", "method": {"name": "r²SCAN", "program": "dft", "known_error": "Its classing of a given order agreed with a second analysis for all 137 antiferromagnets in our tests, so it is as sure as the calculated order and structure."}, "notes": ["The values leave out spin–orbit coupling."], "caution": "The crystal's structure or ground state is in some doubt; see the notes after the results.", "structure": {"cell": {"a": 6.374, "c": 4.555}, "sites": [["Sc", "2e", 0, 0.5, 0.5], ["Sc", "4j", 0.247, 0.247, 0], ["Hf", "1b", 0, 0, 0.5], ["Al", "1d", 0.5, 0.5, 0.5]], "relaxed_in": "r²SCAN", "starting_structure": "a calculated one from the Alexandria database"}, "values": {"is_altermagnet": false, "largest_spin_moment_within_a_sphere_μB": 0.24}, "ground_state": {"method": "r²SCAN", "program": "dft", "energy_above_hull_meV_per_atom": 112, "magnetic_order": "antiferromagnetic", "kind_of_order_is_decided_in_this_method": false}, "notes_on_the_results": {"notes": ["In the calculated order, spins are opposed in half of the Sc2–Sc2 pairs at 3.15 Å and in none of the Sc1–Sc2 pairs at 3.20 Å. An element's sites are numbered as they come in the structure. The real crystal's pattern can be another.", "It isn't an altermagnet, since a translation takes one spin's atoms to the other's, which makes the two spins' bands the same at every k-point. None of the orders that were searched is one.", "The remaining notes are on the crystal's structure and ground state.", "The magnetic order is undecided, since the lowest states are too close to rank with confidence. DFT often gives a metal weak moments that the real one lacks, so this one's may not be real.", "In its magnetic order, a distortion strains the crystal by up to 0.3%, which is averaged out in the structure that is given."]}}